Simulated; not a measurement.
{"formula": "RhIr3", "space_group": "Pm-3m", "property": "plasma frequency and Fermi velocity", "method": {"name": "r²SCAN", "program": "The DFT code and BoltzTraP2 26.3.1", "known_error": "In our tests on 28 metals, its plasma frequencies missed the measured ones by 13% in the median and were mostly too high, most of all in the magnets Fe and FeSn, at 1.7 and 2.6 times the measured."}, "notes": ["BoltzTraP2 interpolated the bands from 819 irreducible k-points. The sums over the Fermi surface are at 300 K, without spin–orbit coupling. The plasma frequency is Drude's, unscreened. All electrons are taken to have one mean free path λ, which isn't calculated. Correlations that make electrons heavier are left out."], "structure": {"cell": {"a": 3.832}, "sites": [["Rh", "1a", 0, 0, 0], ["Ir", "3c", 0, 0.5, 0.5]], "relaxed_in": "r²SCAN", "starting_structure": "a calculated one from the Materials Project"}, "values": {"plasma_frequency_eV": 9.87, "rms_fermi_velocity_1e5_m_per_s": 7.4, "resistivity_times_mean_free_path_1e-16_ohm_m2": 3.95}, "ground_state": {"method": "r²SCAN", "program": "dft", "energy_above_hull_meV_per_atom": 10, "magnetic_order": "none"}, "notes_on_the_results": {"notes": ["On their own k-mesh, these sums have 0.96 states per eV and atom at the Fermi level.", "The remaining notes are on the crystal's structure and ground state.", "Another structure of this formula, one from the Materials Project in space group I4/mmm, lies 9 meV per atom below the crystal."]}, "run_times": {"this_property": ["r²SCAN single point with band energies, 7 runs (4 atoms, 864 k-points): from 5 s (bands at 60 k-points) to 12 s (bands at 819 k-points) on 4 vCPUs (AMD EPYC), summing to 66 s.", "BoltzTraP2, band interpolation and Boltzmann transport, 4 runs (4 atoms, 9 bands): from 18 s (60 irreducible k-points) to 30 s (819 irreducible k-points) on 4 vCPUs (AMD EPYC), summing to 91 s.", "Together these used 10 vCPU-minutes."]}}